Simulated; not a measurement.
{"formula": "Sc6MgAl5", "space_group": "Cmmm", "property": "Bader charges", "method": {"name": "r²SCAN, with Bader's analysis of the density", "program": "our DFT code", "known_error": "In our tests on over 100 crystals, our DFT code's and VASP's mean charges of an element differed by 0.01 e in the median, and by about 0.3 e at most, in perchlorates, where our DFT code's match a calculation with all the electrons."}, "notes": ["Sites are numbered by element in the order of the structure's list, and are given only where an element's atoms differ by 0.05 e or more.", "A Bader charge is not an oxidation state: in a salt it's usually smaller, and in an alloy it also counts how the atoms share the space.", "Our own script averages the atoms' charges, and gives any maximum of the density on a bond between two like atoms of a non-metal or metalloid to those atoms.", "Electrons between the atoms, as in an electride, count as an atom's unless the density has a maximum there."], "structure": {"cell": {"a": 4.824, "b": 14.488, "c": 6.762}, "sites": [["Sc", "4k", 0, 0, 0.2564], ["Sc", "8n", 0, 0.3304, 0.2507], ["Mg", "2b", 0.5, 0, 0], ["Al", "2c", 0.5, 0, 0.5], ["Al", "4i", 0, 0.1611, 0], ["Al", "4j", 0, 0.1656, 0.5]], "relaxed_in": "r²SCAN", "starting_structure": "a calculated one from the Alexandria database"}, "values": {"mean_charges_e": {"Sc": 1.26, "Mg": 1.29, "Al": -1.77}, "charges_of_unlike_sites_e": {"Al1": -1.98, "Al2": -2.07, "Al3": -1.36}, "mean_basin_volumes_Å3": {"Sc": 13.2, "Mg": 7.8, "Al": 29.9}}, "ground_state": {"method": "r²SCAN", "program": "our DFT code", "energy_above_hull_meV_per_atom": 1, "magnetic_order": "none"}, "run_times": {"this_property": ["Our DFT code, r²SCAN single point with Bader charges (12 atoms, 420 k-points): 12 s on 16 vCPUs (AMD EPYC)."]}}